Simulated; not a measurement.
{"material": "amorphous SiO₂/largely crystalline HfO₂ with an oxide layer of 50% Ca and 50% Sr", "family": "dipole layers between amorphous silica and largely crystalline hafnia", "design": {"dopant": "Sr", "codopant": "Ca", "share": 50}, "added_cations_1e14_per_cm2": {"Ca": 3.63, "Sr": 3.63}, "method": "Learned potentials made this structure. NEP89 quenched the two films, and PET-MAD relaxed them, and then, with every mass set to 25 u, melted the middle of the stack at 5000 K, held it at 3200 K for 4.5 ps, cooled it to 1400 K in 9 ps and then to 100 K, and relaxed it. r²SCAN at 500 eV (PAW, Γ point, dipole correction) then relaxed it for up to 12 steps, towards 0.12 eV/Å. Atoms tagged 0 stayed where the potentials put them, and those tagged 2 moved as one body. The undoped stacks' and crystalline oxides' values were calculated beforehand in the DFT code, with the same PAW files. A threshold shift is the vacuum step of a blank, which is the same stack with a layer of HfO₂, less this stack's.", "check_against_measurements": "This method missed its check: for six elements, differences between mean shifts were 0.32 V off, where 0.25 was allowed and predicting no change gives 0.44. That supports a large change's direction, and not its size. The other quantities are unchecked. No measured shift was compared for Ca. Measured with Sr alone, in other stacks: the most negative of five caps of unknown dose (Kirsch et al., Applied Physics Letters, 2008), whose shifts were 0.25 to 0.6 V in size (Sivasubramani et al., VLSI Symposium 2007).", "limits": "There is no silicon channel, gate metal or fixed charge, and the layer was put at the interface by hand. The potentials have no explicit long-range electrostatics. PET-MAD's energies favour large dipoles more than r²SCAN's do, so it probably exaggerates differences between layers. The slab's free faces can set its gap. The melt's height is fixed by an assumed volume for each oxide, which the added thickness mostly repeats.", "note": "This is one small glass. Its step scatters from glass to glass by 0.6 to 1.2 V, depending on the layer, so only the mean of many is a prediction. A state's shares are as the DFT code divides it among the atoms, and another division would give other shares.", "zero_of_the_shifts": "The blank only adds HfO₂ to HfO₂, which should shift nothing, yet its vacuum step lies 0.26 ± 0.05 V from that of the stack with no layer, for an unknown cause. So the zero of these shifts is unsure by about that much, and those from the blank were mostly more negative than the measured ones.", "threshold_shift_of_all_cells_V": {"mean": -1.178, "standard_error": 0.075, "cells": 127, "mean_from_the_stack_with_no_layer": -0.917}, "r2SCAN": {"vacuum_step_hafnia_less_silica_eV": -1.598, "slab_gap_eV": 4.22, "highest_filled_state_shares": {"O": 0.95, "Si": 0.0, "Hf": 0.02, "Ca": 0.02, "Sr": 0.01}, "lowest_empty_state_shares": {"O": 0.41, "Si": 0.0, "Hf": 0.58, "Ca": 0.0, "Sr": 0.0}, "threshold_shift_V": 0.571, "largest_force_left_eV_per_angstrom": 0.114, "dopants": {"Ca": {"effective_coordination_number": 4.64, "oxygen_bond_angstrom": 2.32, "share_of_its_oxygens_on_Si": 0.41, "share_of_its_oxygens_on_Hf": 0.59}, "Sr": {"effective_coordination_number": 4.69, "oxygen_bond_angstrom": 2.519, "share_of_its_oxygens_on_Si": 0.53, "share_of_its_oxygens_on_Hf": 0.53}}, "Si_O_Si_bridges": 45, "oxygens_on_one_Si": 7, "O_O_bonds": 0}, "structure_from_the_learned_potentials": {"cell_angstrom": [10.5, 10.5, 29.0], "elements": "O Si O Si O O O O O O Si O Si O O O O Si O Si O O O Si O O Si O O O O Si Si Si O O Si O Si O O O O O O O Si Si Si O Si O Si Si O Si O O O O Si O Si Si O O O O O O Si O O Hf O O O O O O O Hf O O Hf O O Hf Hf Hf Hf O O O O O Hf O O O O O Hf O Hf Hf Hf O Hf O Hf Hf O O O Hf O Hf Hf O O O O Hf O O O O O O Hf O O Hf O O Hf O O Hf Hf O O O O Ca Sr O Sr Sr O Ca O O Ca O Sr O Ca O", "tags": "1000110001011011010110111001100111110001110011100010011110000100000001001121121222111222111222112121122121211221121121122122122221122211211222111111111111111111", "positions_angstrom": [[0.246, 0.805, 15.085], [8.499, 0.38, 6.497], [6.005, 5.307, 8.089], [9.253, 5.872, 7.032], [9.538, 4.439, 12.233], [6.841, 3.475, 10.077], [2.183, 1.842, 8.278], [8.112, 10.235, 7.94], [0.698, 2.908, 6.358], [6.217, 8.951, 9.355], [9.8, 2.844, 7.205], [7.88, 7.124, 10.383], [0.933, 1.743, 9.423], [5.594, 0.103, 7.471], [0.994, 10.318, 12.774], [8.824, 2.15, 11.226], [1.512, 9.627, 7.946], [6.466, 7.84, 10.491], [10.091, 1.973, 8.541], [9.379, 7.346, 9.804], [4.419, 4.368, 9.837], [7.318, 10.379, 5.485], [6.772, 0.914, 9.874], [4.269, 5.505, 11.012], [6.428, 1.902, 12.312], [7.854, 5.862, 6.2], [1.434, 7.113, 6.183], [9.266, 9.543, 12.134], [3.007, 8.579, 9.838], [1.994, 0.681, 5.917], [9.397, 4.352, 7.571], [0.203, 9.625, 11.232], [10.119, 3.01, 11.702], [1.126, 1.113, 13.706], [7.614, 9.04, 14.183], [5.338, 6.716, 10.67], [5.011, 2.874, 6.282], [5.503, 6.865, 5.982], [4.252, 7.87, 5.99], [6.706, 8.614, 11.933], [1.159, 8.296, 11.583], [0.809, 0.405, 10.335], [9.069, 6.907, 8.296], [4.816, 9.271, 5.274], [9.966, 8.833, 9.889], [2.824, 6.264, 10.975], [10.047, 6.008, 12.34], [2.5, 8.381, 8.338], [2.096, 2.129, 6.673], [8.59, 2.023, 6.475], [2.694, 7.869, 11.258], [5.71, 4.23, 5.701], [5.738, 3.947, 8.966], [8.162, 8.548, 12.761], [8.818, 7.019, 12.974], [7.207, 2.086, 10.913], [0.79, 2.976, 10.539], [1.685, 7.072, 7.802], [0.053, 6.23, 6.064], [9.991, 10.393, 6.191], [1.025, 9.971, 6.416], [4.434, 4.835, 12.452], [6.66, 10.376, 8.653], [6.28, 5.552, 6.488], [3.852, 8.416, 7.457], [5.303, 1.534, 5.4], [3.381, 3.003, 6.248], [5.571, 2.79, 7.827], [1.128, 8.597, 5.588], [0.388, 2.435, 13.036], [5.718, 0.02, 5.848], [2.946, 6.941, 5.497], [4.648, 0.736, 19.788], [9.844, 1.182, 19.633], [6.411, 9.298, 21.906], [8.067, 0.073, 20.038], [9.874, 0.27, 17.848], [6.408, 4.052, 21.908], [2.196, 0.815, 17.586], [8.161, 3.726, 23.718], [8.161, 8.977, 23.719], [4.659, 5.166, 22.201], [6.071, 8.13, 18.369], [1.134, 0.203, 20.101], [8.338, 3.992, 18.122], [9.91, 9.3, 21.903], [1.167, 1.283, 23.666], [8.159, 10.415, 22.193], [0.454, 1.878, 16.797], [2.764, 1.361, 19.479], [5.617, 4.742, 16.484], [9.913, 1.325, 21.712], [4.661, 1.283, 23.665], [2.907, 4.053, 21.908], [7.079, 4.808, 15.246], [8.349, 7.754, 19.65], [4.661, 10.414, 22.194], [5.135, 6.644, 16.037], [1.158, 3.724, 23.726], [2.833, 5.893, 17.886], [8.603, 8.613, 16.775], [6.41, 6.576, 21.716], [2.909, 7.83, 23.298], [8.165, 5.225, 20.072], [2.909, 2.577, 23.293], [6.476, 1.572, 19.307], [9.91, 2.579, 23.294], [1.549, 3.49, 16.393], [2.849, 6.934, 19.566], [1.155, 8.977, 23.72], [1.16, 5.164, 22.2], [9.953, 6.488, 19.632], [7.096, 5.632, 17.793], [2.912, 1.33, 21.706], [6.802, 0.434, 17.752], [1.666, 4.339, 18.249], [4.656, 3.724, 23.722], [6.555, 6.539, 19.538], [4.197, 8.284, 16.716], [9.913, 4.049, 21.907], [8.153, 1.287, 23.663], [9.121, 2.726, 16.767], [1.166, 6.536, 23.67], [1.159, 10.416, 22.193], [4.918, 9.776, 15.665], [2.914, 6.58, 21.714], [2.908, 9.304, 21.911], [9.909, 6.575, 21.716], [8.162, 6.535, 23.671], [3.381, 8.558, 18.586], [7.745, 9.216, 18.383], [6.408, 1.326, 21.707], [4.661, 8.973, 23.719], [6.411, 7.827, 23.298], [8.304, 2.58, 19.557], [6.256, 3.154, 17.975], [9.91, 7.832, 23.295], [4.691, 5.893, 19.995], [1.258, 5.324, 20.095], [6.408, 2.578, 23.291], [8.162, 5.165, 22.198], [4.66, 6.533, 23.675], [0.795, 6.107, 13.344], [0.909, 7.763, 19.344], [2.39, 8.356, 15.963], [6.116, 3.854, 13.428], [2.457, 4.176, 13.968], [2.625, 1.538, 14.115], [4.016, 1.479, 16.179], [5.11, 10.018, 13.217], [0.566, 2.584, 18.862], [1.582, 8.251, 13.914], [3.516, 8.386, 12.531], [3.164, 3.167, 18.887], [7.517, 7.097, 15.542], [10.056, 5.173, 18.08], [8.313, 0.326, 15.652], [4.599, 3.606, 15.227], [1.21, 9.23, 17.725], [10.231, 6.336, 10.748]]}, "structure_after_r2SCAN": {"cell_angstrom": [10.5, 10.5, 29.0], "elements": "O Si O Si O O O O O O Si O Si O O O O Si O Si O O O Si O O Si O O O O Si Si Si O O Si O Si O O O O O O O Si Si Si O Si O Si Si O Si O O O O Si O Si Si O O O O O O Si O O Hf O O O O O O O Hf O O Hf O O Hf Hf Hf Hf O O O O O Hf O O O O O Hf O Hf Hf Hf O Hf O Hf Hf O O O Hf O Hf Hf O O O O Hf O O O O O O Hf O O Hf O O Hf O O Hf Hf O O O O Ca Sr O Sr Sr O Ca O O Ca O Sr O Ca O", "tags": "1000110001011011010110111001100111110001110011100010011110000100000001001121121222111222111222112121122121211221121121122122122221122211211222111111111111111111", "positions_angstrom": [[0.332, 0.975, 15.041], [8.499, 0.38, 6.497], [6.005, 5.307, 8.089], [9.253, 5.872, 7.032], [9.51, 4.489, 12.202], [6.834, 3.488, 10.08], [2.183, 1.842, 8.278], [8.112, 10.235, 7.94], [0.698, 2.908, 6.358], [6.225, 8.945, 9.318], [9.8, 2.844, 7.205], [7.872, 7.094, 10.365], [0.937, 1.767, 9.414], [5.594, 0.103, 7.471], [1.01, 10.375, 12.754], [8.835, 2.18, 11.183], [1.512, 9.627, 7.946], [6.472, 7.839, 10.452], [10.091, 1.973, 8.541], [9.373, 7.357, 9.796], [4.4, 4.375, 9.8], [7.318, 10.379, 5.485], [6.757, 0.912, 9.892], [4.273, 5.532, 10.954], [6.484, 1.958, 12.338], [7.854, 5.862, 6.2], [1.434, 7.113, 6.183], [9.266, 9.639, 12.106], [3.008, 8.569, 9.834], [1.994, 0.681, 5.917], [9.397, 4.352, 7.571], [0.201, 9.665, 11.21], [10.111, 3.069, 11.651], [1.177, 1.204, 13.632], [7.614, 9.155, 14.102], [5.312, 6.75, 10.592], [5.011, 2.874, 6.282], [5.503, 6.865, 5.982], [4.252, 7.87, 5.99], [6.717, 8.64, 11.872], [1.149, 8.333, 11.565], [0.818, 0.432, 10.32], [9.069, 6.907, 8.296], [4.816, 9.271, 5.274], [9.938, 8.853, 9.889], [2.803, 6.251, 10.973], [10.044, 6.057, 12.312], [2.5, 8.381, 8.338], [2.096, 2.129, 6.673], [8.59, 2.023, 6.475], [2.675, 7.862, 11.249], [5.71, 4.23, 5.701], [5.738, 3.947, 8.966], [8.167, 8.618, 12.706], [8.843, 7.102, 12.916], [7.218, 2.102, 10.908], [0.79, 3.026, 10.499], [1.685, 7.072, 7.802], [0.053, 6.23, 6.064], [9.991, 10.393, 6.191], [1.025, 9.971, 6.416], [4.513, 4.885, 12.387], [6.66, 10.376, 8.653], [6.28, 5.552, 6.488], [3.852, 8.416, 7.457], [5.303, 1.534, 5.4], [3.381, 3.003, 6.248], [5.571, 2.79, 7.827], [1.128, 8.597, 5.588], [0.379, 2.496, 12.975], [5.718, 0.02, 5.848], [2.946, 6.941, 5.497], [4.735, 1.222, 19.582], [9.924, 1.68, 19.442], [6.496, 9.851, 21.697], [8.147, 0.579, 19.841], [9.918, 0.708, 17.697], [6.493, 4.604, 21.698], [2.269, 1.286, 17.409], [8.246, 4.278, 23.509], [8.245, 9.53, 23.51], [4.743, 5.719, 21.992], [6.227, 8.604, 18.075], [1.221, 0.736, 19.908], [8.41, 4.438, 17.857], [9.994, 9.852, 21.693], [1.252, 1.836, 23.456], [8.244, 10.967, 21.983], [0.478, 2.289, 16.596], [2.86, 1.855, 19.278], [5.61, 5.059, 16.365], [9.997, 1.878, 21.502], [4.746, 1.836, 23.456], [2.992, 4.606, 21.699], [7.132, 5.056, 15.201], [8.436, 8.26, 19.459], [4.746, 10.966, 21.984], [5.191, 6.969, 15.865], [1.243, 4.276, 23.516], [2.89, 6.352, 17.657], [8.788, 9.01, 16.601], [6.495, 7.129, 21.507], [2.994, 8.382, 23.088], [8.252, 5.739, 19.859], [2.994, 3.129, 23.084], [6.582, 2.02, 19.1], [9.995, 3.132, 23.084], [1.582, 3.896, 16.167], [2.914, 7.387, 19.347], [1.24, 9.529, 23.51], [1.244, 5.717, 21.991], [10.029, 6.971, 19.409], [7.132, 6.066, 17.606], [2.997, 1.882, 21.496], [6.907, 0.894, 17.527], [1.696, 4.808, 17.985], [4.74, 4.276, 23.512], [6.65, 7.046, 19.314], [4.324, 8.63, 16.555], [9.998, 4.601, 21.697], [8.238, 1.839, 23.454], [9.169, 3.146, 16.512], [1.251, 7.089, 23.46], [1.243, 10.968, 21.983], [5.092, 10.079, 15.481], [2.999, 7.132, 21.504], [2.993, 9.857, 21.702], [9.994, 7.128, 21.506], [8.246, 7.088, 23.462], [3.502, 9.0, 18.404], [7.92, 9.713, 18.161], [6.493, 1.879, 21.498], [4.746, 9.526, 23.51], [6.496, 8.38, 23.088], [8.386, 3.072, 19.318], [6.302, 3.603, 17.821], [9.995, 8.384, 23.086], [4.78, 6.407, 19.776], [1.316, 5.812, 19.87], [6.493, 3.131, 23.082], [8.246, 5.718, 21.989], [4.745, 7.086, 23.466], [0.798, 6.158, 13.3], [0.979, 8.244, 19.095], [2.519, 8.792, 15.791], [6.246, 4.03, 13.377], [2.516, 4.311, 13.781], [2.679, 1.674, 13.96], [4.129, 1.709, 15.978], [5.096, 10.12, 13.061], [0.577, 3.08, 18.604], [1.589, 8.321, 13.882], [3.509, 8.375, 12.513], [3.189, 3.674, 18.7], [7.575, 7.372, 15.564], [10.104, 5.659, 17.834], [8.332, 0.61, 15.316], [4.657, 3.874, 15.119], [1.298, 9.698, 17.47], [10.248, 6.353, 10.718]]}, "run_times": ["melt and quench of 2 cells with the learned potential PET-MAD, 64 runs (160 atoms): 1,929 to 5,325 s each on 4 vCPUs (AMD EPYC, Intel Xeon).", "r²SCAN relaxation, 127 runs (160 atoms): 106 to 887 s each on 16 vCPUs (AMD EPYC, Intel Xeon).", "HSE06 single point, 4 runs (160 atoms): 398 to 723 s each on 16 vCPUs (AMD EPYC, Intel Xeon)."]}